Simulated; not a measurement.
{"formula": "KAl3Si3O10(OH)2", "space_group": "Cc", "property": "orbital make-up of the electronic states", "method": {"name": "r²SCAN, with Löwdin's projections of the states", "program": "our DFT code", "known_error": "In our tests on 61 crystals, our DFT code and VASP agreed within 0.05 eV on a centre and 1 point on a share nine times in ten, but another choice of orbitals often changes a share by 10 to 60% of itself, and typically moves a centre by 0.1 eV, or by 0.3 for an early metal's d and 0.7 for a metal's p."}, "notes": ["Our DFT code projects the states on free atoms' orbitals, made orthogonal by Löwdin's method, and our own script averages over energy, so counts and shares are approximate.", "A shell's centre is the mean energy of the middle 80% of its filled states, over all its element's atoms, and its marks are the means around their 10% and 90% points. Its count includes its share of the bonds, so a formally empty shell has one too.", "What a shell has below the lowest energy that is counted, as in the 2s bands of N, O and F, is left out, so its count can be short.", "Energies are from the valence-band top, and states are counted down to −12 eV, or −17 for K 3p. A shell may have gaps between its marks, so its centre is a mean and needn't be a level. Weight in a distant band can pull a mark far out, and the centre too.", "The shares of the highest filled and the lowest empty state are means over any states that are degenerate with them. Those within 0.3 eV can differ, since a flatter band nearby can outweigh that state.", "The remaining notes are on the crystal's structure and ground state.", "The gap in r²SCAN is typically 20 to 30% too narrow, by our tests."], "caution": "Some of these results are doubtful; see the notes after them.", "structure": {"cell": {"a": 5.175, "b": 8.994, "c": 20.257, "beta": 96.06}, "sites": [["K", "4a", 0.0009, 0.096, -0.0022], ["Al", "4a", 0.033, 0.4238, 0.1099], ["Al", "4a", 0.2483, 0.4164, 0.7411], ["Al", "4a", 0.2502, 0.0806, 0.7409], ["H", "4a", 0.1026, 0.1335, 0.1653], ["H", "4a", 0.3617, 0.3442, 0.291], ["Si", "4a", 0.0471, 0.2479, 0.608], ["Si", "4a", 0.4446, 0.2585, 0.8774], ["Si", "4a", 0.4582, 0.071, 0.3776], ["O", "4a", 0.0353, 0.4461, 0.1956], ["O", "4a", 0.0395, 0.0613, 0.1948], ["O", "4a", 0.113, 0.4069, 0.5766], ["O", "4a", 0.1229, 0.2489, 0.6898], ["O", "4a", 0.2193, 0.1231, 0.5757], ["O", "4a", 0.2278, 0.1725, 0.4024], ["O", "4a", 0.2293, 0.3563, 0.9114], ["O", "4a", 0.239, 0.281, 0.0913], ["O", "4a", 0.3835, 0.2519, 0.798], ["O", "4a", 0.4387, 0.0934, 0.9102], ["O", "4a", 0.4549, 0.0623, 0.2987], ["O", "4a", 0.4571, 0.4366, 0.2934]], "relaxed_in": "r²SCAN", "starting_structure": "a calculated one from the Materials Project"}, "values": {"filled_shells": {"K 3p": {"electrons_per_atom": 6.0, "centre_eV": -11.01, "lower_mark_eV": -11.0, "upper_mark_eV": -11.0}, "Al 3p": {"electrons_per_atom": 0.7, "centre_eV": -3.59, "lower_mark_eV": -6.1, "upper_mark_eV": -1.5}, "H 1s": {"electrons_per_atom": 0.3, "centre_eV": -5.65, "lower_mark_eV": -6.9, "upper_mark_eV": -3.1}, "Si 3p": {"electrons_per_atom": 0.9, "centre_eV": -4.86, "lower_mark_eV": -7.2, "upper_mark_eV": -2.5}, "O 2p": {"electrons_per_atom": 5.2, "centre_eV": -2.84, "lower_mark_eV": -6.3, "upper_mark_eV": -0.6}}, "shares_within_0.3_eV_of_the_valence_band_top_percent": {"O 2p": 97, "Al 3p": 1, "the rest": 2}, "shares_within_0.3_eV_of_the_conduction_band_bottom_percent": {"H 1s": 8, "O 2p": 3, "Al 3p": 3, "Si 3p": 1, "the rest": 85}, "shares_of_the_highest_filled_state_percent": {"O 2p": 98, "the rest": 1}, "shares_of_the_lowest_empty_state_percent": {"H 1s": 8, "Al 3p": 2, "O 2p": 1, "the rest": 88}}, "ground_state": {"method": "r²SCAN", "program": "our DFT code", "energy_above_hull_meV_per_atom": 8, "magnetic_order": "none"}, "notes_on_the_results": {"notes": ["The highest energy at which K 3p holds most of the states is −10.93 eV, and the next band begins 0.90 eV above that.", "The rest of the states lies in shells that aren't named, such as most elements' outer s, or in no orbital, as between the atoms. At the conduction-band bottom it is so large that the named shells are a poor description. Most metals' empty p shells aren't projected on, so their neighbours' counts and shares take in part of that weight."]}, "run_times": {"this_property": ["Our DFT code, r²SCAN single point with density of states (42 atoms, 108 k-points, 507-point k-mesh for the density of states): 5.5 min on 16 vCPUs (Intel Xeon)."]}}